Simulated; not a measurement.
{"formula": "LaPtGe3", "space_group": "P2/m", "property": "optical response and colour of a metal", "method": {"name": "r²SCAN", "program": "dft", "known_error": "In our tests on 21 metals, its reflectance near 633 nm missed the measured one by 4 percentage points in the median, but by 19 to 28 in copper, TiN and AuAl₂, and in an earlier test by 38 in VN."}, "notes": ["The spectrum is that of independent particles, without local fields or spin–orbit coupling. The free electrons' damping isn't calculated, but taken as 0.1 eV. The transitions between bands are smeared by 0.1 eV, and their lifetimes, which would smooth peaks and dips, are left out.", "A reflectance is a flat surface's at normal incidence, and the colour is that of its mirror reflection in daylight. They and ε are means over polarisations. The film is free-standing and has that mean ε, and the sunlight is AM1.5G. The sphere is far smaller than the wavelength, and a value for a range is a mean over photon energy.", "r²SCAN misplaces the f levels of La, so the transitions from or to them are unreliable.", "The lowest plasmon is taken as the first energy at which ε₁ rises through zero with an ε₂ under 2, or under 5 if that zero is sharp. The strongest peak of energy loss can lie far higher. Over 8 eV ε₁ often grazes zero, so the plasmon can be many eV wide, and another zero could have counted. Its energy hasn't been tested against measurement."], "caution": "The crystal's structure or ground state is in some doubt; see the notes after the results.", "structure": {"cell": {"a": 4.351, "b": 4.301, "c": 11.436, "beta": 100.71}, "sites": [["La", "2m", 0.1699, 0, 0.3347], ["Pt", "2n", 0.4161, 0.5, 0.7787], ["Ge", "2m", 0.3721, 0, 0.8935], ["Ge", "2n", 0.0428, 0.5, 0.1091], ["Ge", "2n", 0.2782, 0.5, 0.5594]], "relaxed_in": "r²SCAN", "starting_structure": "a calculated one from the Alexandria database"}, "values": {"unscreened_plasma_energy_of_free_electrons_eV": 3.68, "least_unscreened_plasma_energy_over_polarisations_eV": 2.18, "polarisation_of_plasmon_and_onset": "in the direction in which the crystal conducts best", "lowest_plasmon_eV": 14.15, "interband_onset_eV": null, "reflectance_percent": {"450 nm": 47, "550 nm": 50, "633 nm": 50, "650 nm": 51}, "permittivity_at_633_nm": {"ε1": 4.5, "ε2": 18}, "interband_ε2": {"0.5 eV": 47, "0.75 eV": 37, "1 eV": 24, "1.25 eV": 21, "1.5 eV": 21, "2 eV": 18, "3 eV": 15, "5 eV": 9.4}, "colour_CIELAB": {"L*": 76, "a*": 0, "b*": 2, "C*": 2}, "sunlight_absorbed_by_an_opaque_piece_percent": 46, "daylight_through_a_10_nm_film_percent": 25, "width_of_hyperbolic_range_eV": 0.0, "absorption_of_a_small_sphere_in_water_um2_per_um3": {"400 to 700 nm": 14, "700 to 1350 nm": 5.5}, "mean_interband_ε2_from_800_to_2500_nm": 29}, "ground_state": {"method": "r²SCAN", "program": "dft", "energy_above_hull_meV_per_atom": 54, "magnetic_order": "none"}, "notes_on_the_results": {"notes": ["The free electrons' plasma energy is 3.68 eV (4.3 along b, 4.1 at 7° from a and 2.2 nearly perpendicular to the ab plane). The plasmon is given for light polarised in the direction in which the crystal conducts best. That polarisation's ε₁ first rises through zero at 2.71 eV, but with an ε₂ of 11 that is too damped to count as a plasmon. The lowest zero that is sharp, or has little loss, is the plasmon at 14.15 eV.", "For light polarised in the direction in which the crystal conducts best, the ε₂ of the transitions between bands is already over 1 at 0.3 eV, the lowest energy that is looked at, so no onset is given. A clear window, in which it stays under 1 just above the plasmon, is looked for only where the plasmon lies under 5 eV.", "At 633 nm, by axis, ε is −4.2 + 17i along b, 5.0 + 16i at 10° from a and 13 + 21i nearly perpendicular to the ab plane. Depending on the polarisation, the reflectance runs from 45 to 57%, a contrast of 11 points by the unrounded values.", "The absorption of a small sphere of it in water has no strong, clear peak between 0.5 and 5 eV, but rises to 53 μm² per μm³ by 5 eV. The sphere's plasmon needs ε₁ near −3.5 and a small ε₂.", "From 2.93 eV to 5.54 eV, ε₁ is negative for one polarisation and positive for another, and that is the widest of several such stretches. But to count as hyperbolic it has to be larger in size than ε₂ in both, and no such range is 0.05 eV wide. Within that stretch it comes nearest at 3.56 eV, where ε is −2.0 + 14i along a and 2.8 + 17i perpendicular to the ab plane.", "The remaining notes are on the crystal's structure and ground state.", "Another structure of this formula, one built by analogy with a form of LaNiGe₃, in space group I4mm, lies 43 meV per atom below the crystal."]}, "run_times": {"this_property": ["r²SCAN single point with independent-particle optics (10 atoms, 288 k-points, 144-point k-mesh for the optics, 167 bands, k·p interpolation between the k-points): 32 s on 16 vCPUs (AMD EPYC)."]}}